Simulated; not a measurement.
{"formula": "CsVN2", "space_group": "Fd-3m", "property": "relaxed structure and formation energy", "method": {"name": "r²SCAN", "program": "dft", "known_error": "On compounds other than oxides and halides in our tests, it missed measured formation enthalpies by 0.06 eV per atom and volumes by 1.6% on average. Its competing phases and elements may have used any of our builds. Put on one zero, their energies agreed within 0.13 meV per atom in nine of ten, but about one magnetic run in fifty ended in another state."}, "notes": ["A learned potential took the relaxation's first steps, and DFT finished it. No distortion of lower symmetry was looked for, except any that an order of spins or orbitals brings, so the crystal may be unstable against one.", "The hull is built from a list of measured and predicted phases of these elements, in the same method. Most of those were relaxed by a learned potential and then loosely by DFT, which in a few left the potential's cell as it was.", "In our tests the cohesive energies of 22 transition metals missed by 0.4 eV per atom on average, and a compound carries its elements' errors in proportion.", "The formation energy is relative to bcc Cs, bcc V and N₂ molecules.", "Our list of phases has no other structure of this formula, so none was compared.", "The relaxed crystal is itself among the listed phases, one from the Materials Project."], "structure": {"origin_choice": 2, "cell": {"a": 8.316}, "sites": [["Cs", "8a", 0.125, 0.125, 0.125], ["V", "8b", 0.375, 0.375, 0.375], ["N", "16d", 0.5, 0.5, 0.5]], "relaxed_in": "r²SCAN", "before_relaxation": {"source": "a calculated one from the Materials Project", "space_group": "Fd-3m", "origin_choice": 2, "cell": {"a": 8.344}, "sites": [["Cs", "8a", 0.125, 0.125, 0.125], ["V", "8b", 0.375, 0.375, 0.375], ["N", "16d", 0.5, 0.5, 0.5]]}}, "values": {"formation_energy_eV_per_atom": -0.962, "energy_above_hull_meV_per_atom": 0, "cohesive_energy_eV_per_atom": 4.7, "band_gap_eV": 0.77, "gap_is_direct": false, "least_direct_gap_eV": 0.78, "density_g_per_cm3": 4.89, "volume_Å3_per_atom": 17.97, "magnetic_order": "none", "dimensions_of_bonding": 3, "is_polar": false, "nearest_neighbours_Å": {"V–N": 1.8, "Cs–N": 3.45}, "neighbours": {"Cs": "12 N at 3.45 Å", "V": "4 N at 1.80 Å [VN₄ tetrahedron]", "N": "2 V at 1.80 Å (180° apart) and 6 Cs at 3.45 Å"}, "shortest_distances_of_other_pairs_Å": {"Cs–Cs": 3.6, "Cs–V": 3.6, "V–V": 3.6}, "lowest_mixture_of_other_formulas": [{"formula": "VN", "space_group": "P-6m2", "share_of_atoms": 0.5, "formation_energy_eV_per_atom": -1.355, "structure_is_from": "the Materials Project"}, {"formula": "CsN2", "space_group": "Immm", "share_of_atoms": 0.375, "formation_energy_eV_per_atom": -0.231, "structure_is_from": "our own calculations"}, {"formula": "Cs", "share_of_atoms": 0.125}], "energy_above_that_mixture_meV_per_atom": -198}, "notes_on_the_results": {"notes": ["Through its 4 N, V shares corners with 4 V (V–N–V 180°). That count leaves out Cs.", "No lower state came from starting with parallel spins.", "The band gap is indirect, from L to Γ. The least direct gap lies at Γ.", "At its size, the gap in r²SCAN is typically 20 to 40% too narrow, by our tests, and can be under half the real one."]}, "run_times": {"relaxation_and_ground_state": ["r²SCAN single point, 5 runs (8 atoms): from 3 s (7×7×7 k-mesh) to 9 s (5×5×5 k-mesh, light settings) on 4 vCPUs, summing to 27 s.", "r²SCAN relaxation (8 atoms, 5×5×5 k-mesh, 3 steps): 4 s on 4 vCPUs (AMD EPYC 9R45).", "r²SCAN single point with band energies, 2 runs (8 atoms, 6×6×6 k-mesh): 4 s (bands at 48 k-points) and 4 s (bands at 12 k-points) on 4 vCPUs.", "Together these used 2.6 vCPU-minutes."]}}